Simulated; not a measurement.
{"material": "amorphous Hf₆₆Ta₂₁Si₁₃ oxide", "family": "amorphous high-κ oxides", "design": {"base": "Hf", "second": "Si", "second_percent": 13, "third": "Ta", "third_percent": 21, "fourth": null, "fourth_percent": 0, "nitrogen": 0}, "nominal_atomic_percent": {"Hf": 21.26, "O": 67.79, "Si": 4.19, "Ta": 6.76}, "method": "One cell of this glass, which learned potentials quenched from the melt and DFT then relaxed. One cell's values scatter about the glass's. Springs kept the hot anions from pairing. So fast a quench leaves more disorder than a real glass has, and the composition may really crystallise or unmix. VASP then calculated the cells in r²SCAN+rVV10 at one k-point, without spin. A cell counts as relaxed if no force is over 0.15 eV/Å. A learned potential proposes how the ions follow a strain or a field, and directions in which it slides are pinned. That can leave one cell's modulus a fifth too high. The moduli are Voigt's averages, an upper bound. Neighbours are counted within 1.32 times the cation's usual distance to its three nearest anions, and their means are over the cations. The mean bond length averages each kind of bond's median. The formation energy is from the elements' crystals and molecules, whose runs had their own cutoff and k-meshes, with no correction. The electrons' responses are plain r²SCAN's. The spectrum is of independent electrons on a finer mesh, with the empty bands raised by HSE06's shift. Tauc's line is fitted where α is 30,000 to 200,000 per cm, and no gap is given where it ends well below the cells' lowest transitions. The index is at 633 nm, from ε∞ in a finite field, with that spectrum's dispersion.", "check_against_measurements": {"summary": "Against measurements on dense films and bulk glasses of oxides and oxynitrides, this method's mean error, and its root-mean-square error in a change, were: density 1% low and 5% (45 cases); Young's modulus 18% low and 21% (29 cases); index 1% high and 3% (34 cases); dielectric constant κ 3% low and 37% (76 cases); Tauc gap 13% low and 23% (31 cases, and 1 with no value). Over amorphous materials of all sorts, they were 1% high and 2% for 50 bond lengths, and 1% high and 13% for 53 coordination numbers. No formation energy or thermal conductivity was compared.", "properties": {"density": {"bar": "met", "least_change_taken_as_resolved": "12%"}, "Young's modulus": {"bar": "missed, with an error in a change of 21% (23% among films), against a bar of 11% and 64% for predicting no change", "least_change_taken_as_resolved": "26%"}, "refractive index": {"bar": "missed, with an error in a change of 4.1% among films, against a bar of 3.5% and 19% for predicting no change", "least_change_taken_as_resolved": "7%"}, "dielectric constant κ": {"bar": "missed, with an error in a change of 37% (45% among films), against a bar of 15% and 90% for predicting no change", "least_change_taken_as_resolved": "57%"}, "Tauc gap": {"bar": "missed, with an error in a change of 23%, against a bar of 9% and 39% for predicting no change", "least_change_taken_as_resolved": "26%"}, "mean bond length": {"bar": "missed, with an error in a change of 2.7% among films, against a bar of 2% and 22% for predicting no change", "least_change_taken_as_resolved": "4%"}, "mean coordination number": {"bar": "missed, with an error in a change of 13% (15% among films), against a bar of 10% and 69% for predicting no change", "least_change_taken_as_resolved": "17%"}}}, "atoms_in_the_cell": {"Hf": 22, "O": 67, "Si": 4, "Ta": 6}, "density_g_per_cm3": 8.258, "mean_coordination": 5.844, "mean_bond_length_angstrom": 2.047, "formation_energy_ev_per_atom": -3.443, "failures": ["It gave no elastic constants. They came out unstable, which this method's noise can cause."], "structure_from_the_learned_potential": {"cubic_cell_side_angstrom": 10.78, "positions_angstrom": {"Hf": [[5.721, 6.769, 10.469], [3.808, 1.676, 1.723], [4.411, 8.746, 8.044], [2.973, 5.344, 9.5], [0.804, 3.273, 0.964], [7.371, 0.436, 7.606], [8.288, 7.944, 8.948], [4.911, 2.029, 8.812], [8.369, 1.927, 1.815], [1.451, 0.85, 4.929], [5.888, 9.956, 0.158], [2.863, 8.983, 3.568], [6.868, 2.758, 5.088], [3.545, 3.491, 4.27], [10.326, 3.786, 3.836], [1.717, 6.109, 4.678], [0.731, 10.576, 1.291], [9.752, 2.813, 6.896], [8.666, 5.446, 0.877], [0.551, 7.365, 10.29], [5.032, 6.251, 5.37], [0.788, 9.758, 8.114]], "O": [[6.215, 2.547, 7.305], [2.918, 1.691, 3.524], [10.48, 5.88, 3.967], [2.573, 7.268, 10.585], [0.982, 5.828, 8.848], [1.158, 10.481, 3.278], [0.376, 7.085, 1.456], [3.32, 3.769, 8.243], [0.533, 0.625, 9.177], [4.908, 8.136, 6.206], [7.587, 10.778, 1.286], [6.888, 6.943, 4.826], [4.861, 9.339, 3.601], [5.892, 5.462, 7.063], [6.234, 8.553, 9.212], [6.995, 9.791, 5.162], [7.997, 3.977, 6.228], [0.902, 9.309, 10.455], [1.645, 4.212, 3.667], [6.263, 0.634, 9.472], [1.899, 1.458, 0.953], [9.382, 8.492, 4.553], [8.293, 2.992, 3.627], [5.487, 4.19, 4.659], [3.159, 1.309, 8.188], [6.613, 5.493, 1.144], [3.267, 5.105, 5.586], [8.941, 1.579, 8.579], [4.263, 3.622, 2.276], [9.401, 6.677, 10.267], [3.096, 10.242, 5.193], [10.553, 4.596, 6.058], [6.27, 3.625, 9.51], [4.434, 2.494, 10.714], [1.164, 7.918, 3.86], [4.559, 5.139, 10.735], [4.78, 0.049, 1.451], [4.771, 8.136, 0.867], [3.494, 7.063, 4.064], [2.677, 2.397, 5.9], [7.329, 8.368, 0.667], [6.287, 2.252, 1.916], [10.691, 2.236, 5.119], [8.691, 6.891, 7.045], [4.345, 6.847, 8.864], [10.442, 8.043, 8.417], [2.013, 4.575, 0.257], [0.821, 2.77, 7.699], [10.543, 3.009, 10.148], [9.179, 4.498, 8.244], [2.535, 9.328, 1.558], [7.24, 6.076, 9.271], [0.57, 10.629, 6.381], [10.169, 4.51, 1.793], [5.391, 10.547, 7.203], [8.892, 9.583, 9.991], [9.767, 9.321, 1.822], [7.977, 3.454, 0.613], [8.234, 1.416, 6.112], [2.481, 8.904, 7.869], [3.897, 9.678, 9.966], [10.443, 2.17, 2.471], [0.931, 6.848, 6.346], [9.791, 0.878, 0.449], [5.455, 1.304, 4.73], [8.596, 6.693, 2.39], [8.122, 9.346, 7.388]], "Si": [[8.517, 9.507, 0.791], [10.119, 1.502, 9.731], [2.395, 2.583, 7.518], [3.308, 8.633, 0.299]], "Ta": [[7.154, 4.495, 7.971], [5.842, 3.718, 0.759], [5.116, 10.288, 5.167], [10.453, 5.982, 7.4], [7.946, 8.225, 5.628], [10.168, 7.503, 2.995]]}}, "structure_relaxed_by_dft": {"cubic_cell_side_angstrom": 10.761, "positions_angstrom": {"Hf": [[5.703, 6.748, 10.461], [3.821, 1.658, 1.726], [4.405, 8.73, 8.032], [2.98, 5.336, 9.47], [0.818, 3.282, 0.991], [7.362, 0.441, 7.58], [8.267, 7.928, 8.947], [4.902, 2.005, 8.793], [8.353, 1.909, 1.817], [1.426, 0.848, 4.912], [5.893, 9.938, 0.151], [2.861, 8.969, 3.56], [6.856, 2.763, 5.074], [3.546, 3.461, 4.279], [10.29, 3.791, 3.836], [1.72, 6.077, 4.653], [0.743, 10.563, 1.277], [9.73, 2.802, 6.87], [8.644, 5.436, 0.873], [0.567, 7.335, 10.265], [5.035, 6.241, 5.336], [0.786, 9.741, 8.126]], "O": [[6.216, 2.536, 7.289], [2.897, 1.678, 3.514], [10.467, 5.875, 3.95], [2.585, 7.244, 10.564], [0.999, 5.812, 8.815], [1.151, 10.454, 3.264], [0.384, 7.079, 1.446], [3.326, 3.75, 8.225], [0.542, 0.645, 9.179], [4.925, 8.138, 6.191], [7.574, 10.734, 1.29], [6.883, 6.946, 4.795], [4.853, 9.328, 3.61], [5.87, 5.458, 7.047], [6.219, 8.534, 9.196], [6.977, 9.827, 5.198], [7.978, 3.976, 6.215], [0.929, 9.286, 10.409], [1.647, 4.183, 3.645], [6.277, 0.627, 9.459], [1.9, 1.467, 0.962], [9.351, 8.506, 4.536], [8.275, 2.997, 3.618], [5.485, 4.205, 4.647], [3.134, 1.291, 8.186], [6.594, 5.481, 1.154], [3.262, 5.086, 5.573], [8.927, 1.577, 8.562], [4.274, 3.611, 2.278], [9.394, 6.66, 10.24], [3.078, 10.222, 5.194], [10.502, 4.585, 6.024], [6.248, 3.605, 9.494], [4.425, 2.465, 10.693], [1.169, 7.896, 3.85], [4.547, 5.114, 10.717], [4.761, 0.018, 1.449], [4.767, 8.133, 0.857], [3.498, 7.048, 4.056], [2.658, 2.384, 5.895], [7.346, 8.324, 0.626], [6.264, 2.207, 1.912], [10.67, 2.231, 5.107], [8.65, 6.883, 7.033], [4.34, 6.831, 8.843], [10.429, 8.007, 8.386], [1.997, 4.598, 0.251], [0.81, 2.784, 7.691], [10.518, 3.024, 10.157], [9.159, 4.497, 8.232], [2.522, 9.308, 1.552], [7.226, 6.054, 9.271], [0.559, 10.627, 6.393], [10.139, 4.505, 1.799], [5.358, 10.553, 7.212], [8.912, 9.57, 9.961], [9.766, 9.306, 1.816], [7.947, 3.443, 0.629], [8.228, 1.423, 6.086], [2.469, 8.867, 7.849], [3.897, 9.67, 9.933], [10.424, 2.162, 2.472], [0.937, 6.816, 6.323], [9.759, 0.877, 0.453], [5.391, 1.347, 4.74], [8.585, 6.69, 2.379], [8.107, 9.33, 7.391]], "Si": [[8.523, 9.482, 0.781], [10.101, 1.521, 9.723], [2.382, 2.571, 7.515], [3.296, 8.626, 0.286]], "Ta": [[7.137, 4.486, 7.958], [5.825, 3.706, 0.766], [5.087, 10.29, 5.179], [10.428, 5.981, 7.387], [7.923, 8.228, 5.625], [10.158, 7.508, 2.992]]}}, "run_times": ["melt and quench on the learned potential PET-MAD-S 1.6 (with VASP's single points, to correct its pressure), 6 runs (96 to 103 atoms): 4,534 to 7,980 s each on 4 vCPUs (AMD EPYC).", "r²SCAN+rVV10 relaxation in VASP, 6 runs (96 to 103 atoms): 300 to 1,024 s each on 16 vCPUs (AMD EPYC, Intel Xeon).", "r²SCAN response to a field in VASP, 4 runs (96 to 103 atoms): 940 to 1,928 s each on 16 vCPUs (AMD EPYC, Intel Xeon).", "r²SCAN+rVV10 force constants in VASP, 4 runs (96 to 103 atoms): 674 to 1,327 s each on 16 vCPUs (AMD EPYC).", "r²SCAN+rVV10 elastic constants in VASP, 5 runs (96 to 103 atoms): 834 to 1,449 s each on 16 vCPUs (AMD EPYC).", "HSE06 levels in VASP, 4 runs (96 to 103 atoms): 261 to 306 s each on 16 vCPUs (AMD EPYC).", "r²SCAN optical spectrum in VASP, 4 runs (96 to 103 atoms): 437 to 767 s each on 16 vCPUs (AMD EPYC, Intel Xeon).", "r²SCAN response to a field in VASP (again, by damped steps, as the Born charges had missed their sum rule) (99 atoms): 1,684 s on 16 vCPUs (Intel Xeon).", "r²SCAN+rVV10 elastic constants in VASP, with no result: 1,272 s on 16 vCPUs (AMD EPYC)."]}